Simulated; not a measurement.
{"formula": "C11H7Co2N3O7", "space_group": "P-1", "property": "effective masses", "method": {"name": "r²SCAN+rVV10 without spin–orbit coupling or phonons, as the bare bands' conductivity masses, averaged over each edge's carriers at 300 K", "program": "The DFT code and BoltzTraP2 26.3.1"}, "notes": ["A carrier's mass is the harmonic mean over directions.", "The distance to the next band is the least at one k-point, among the states within 0.1 eV of the edge.", "A density-of-states mass is that of one band with both spins which would hold as many carriers.", "The moments are held in their order, which a real crystal may have lost at 300 K. Another order, even of nearly the same energy, can halve or double a heavy mass.", "Values are capped at 50 mₑ. A heavier mass is only rough, and the interpolation's noise can make it far too light.", "Coordinates of k are in the reciprocal axes of the conventional cell.", "The remaining notes are on the crystal's structure and ground state.", "Without a U, the gap in r²SCAN+rVV10 of a compound with moments on an open d shell can be several times too narrow.", "r²SCAN+rVV10 can choose the wrong magnetic order, or give one to a crystal that really has none."], "caution": "Some of these results are doubtful; see the notes after them.", "values": {"electron_mass_mₑ": "over 50", "electron_masses_by_direction_mₑ": {"at 3° from [01−1]": 35, "at 15° from the normal to the bc plane": "over 50", "at 15° from [011]": "over 50"}, "electron_density_of_states_mass_mₑ": 10, "effective_density_of_conduction_states_at_300_K_per_cm3": 8.4e+20, "conduction_bottom_at": "zone-boundary point k = (0, 0, 0.5)", "distance_to_the_next_conduction_band_of_its_spin_eV": 0.04, "distance_to_the_conduction_bottom_of_the_other_spin_eV": 0.05, "hole_mass_mₑ": "over 50", "hole_masses_by_direction_mₑ": {"at 3° from [1−11]": 25, "at 14° from [11−1]": "over 50", "at 10° from [011]": "over 50"}, "hole_density_of_states_mass_mₑ": 11, "effective_density_of_valence_states_at_300_K_per_cm3": 8.6e+20, "valence_top_at": "zone-boundary point k = (0, 0.5, 0)", "distance_to_the_next_valence_band_of_its_spin_eV": 0.06, "distance_to_the_valence_top_of_the_other_spin_eV": 0.16}, "structure": {"cell": {"a": 7.652, "b": 9.275, "c": 9.639, "alpha": 64.76, "beta": 88.07, "gamma": 73.77}, "sites": [["Co", "1a", 0, 0, 0], ["Co", "1f", 0.5, 0, 0.5], ["Co", "2i", 0.223, 0.2815, 0.1583], ["C", "2i", 0.1593, 0.537, 0.8292], ["C", "2i", 0.1789, 0.7512, 0.5665], ["C", "2i", 0.1971, 0.5845, 0.6647], ["C", "2i", 0.2126, 0.969, 0.3067], ["C", "2i", 0.218, 0.7961, 0.4141], ["C", "2i", 0.2365, 0.0024, 0.7444], ["C", "2i", 0.2504, 0.4639, 0.6088], ["C", "2i", 0.264, 0.676, 0.3587], ["C", "2i", 0.2763, 0.5109, 0.4536], ["C", "2i", 0.3125, 0.3864, 0.3884], ["C", "2i", 0.3911, 0.8131, 0.9499], ["O", "2i", -0.0066, 0.7579, 0.1322], ["O", "2i", 0.0538, 0.644, 0.8649], ["O", "2i", 0.1796, 0.0223, 0.1636], ["O", "2i", 0.2457, 0.0633, 0.3619], ["O", "2i", 0.2393, 0.388, 0.9255], ["O", "2i", 0.2457, 0.4399, 0.2496], ["O", "2i", 0.4004, 0.24, 0.475], ["N", "2i", 0.2274, 0.9301, 0.8974], ["N", "2i", 0.3939, 0.9344, 0.7046], ["N", "2i", 0.4947, 0.8128, 0.8372], ["H", "2i", 0.1118, 0.2617, 0.903], ["H", "2i", 0.0923, 0.6542, 0.1574], ["H", "2i", 0.1369, 0.8439, 0.6103], ["H", "2i", 0.13, 0.1052, 0.6625], ["H", "2i", 0.2665, 0.3339, 0.6845], ["H", "2i", 0.2931, 0.7131, 0.2403], ["H", "2i", 0.438, 0.7291, 0.0686]], "relaxed_in": "r²SCAN+rVV10", "starting_structure": "a measured one from the Crystallography Open Database"}, "ground_state": {"method": "r²SCAN+rVV10", "program": "dft", "energy_above_hull_meV_per_atom": 179, "magnetic_order": "ferrimagnetic", "kind_of_order_is_decided_in_this_method": false}, "notes_on_the_results": {"notes": ["Electrons, whose edge lies at the zone-boundary point k = (0, 0, 0.5): 35.2 mₑ at 3° from [01−1], 110 at 15° from the normal to the bc plane and 290 at 15° from [011], with a harmonic mean of 73. Their density-of-states mass, that of one band with both spins which would hold as many carriers as all their valleys do, is 10.4 mₑ. At the edge's own wavevector, the next band of its spin lies 0.50 eV higher. Among the states within 0.1 eV of the edge, that vertical distance falls to about 0.04 eV. The other spin's edge lies about 0.05 eV higher.", "Holes, whose edge lies at the zone-boundary point k = (0, 0.5, 0): 24.8 mₑ at 3° from [1−11], 140 at 14° from [11−1] and 720 at 10° from [011], with a harmonic mean of 62. Their density-of-states mass, that of one band with both spins which would hold as many carriers as all their valleys do, is 10.5 mₑ. At the edge's own wavevector, the next band of its spin lies 0.10 eV lower. Among the states within 0.1 eV of the edge, that vertical distance falls to about 0.06 eV. The other spin's edge lies about 0.16 eV lower.", "HSE06 puts the conduction bottom at zone-boundary point k = (0, 0.5, 0), so the electrons' masses may differ from these.", "The gap of these bands, 1.61 eV, is well under HSE06's, 3.77, but HSE06 can overstate the gaps of such compounds, so either may be the nearer.", "The remaining notes are on the crystal's structure and ground state.", "The crystal's relaxation moved far from the starting structure.", "The magnetic order is undecided, since the lowest states are too close to rank with confidence."], "on_the_method": {"known_error": "We have no test on magnets or on bands as narrow as its electrons' and holes', whose masses depend strongly on the functional, and whose real carriers often hop as small polarons."}}, "run_times": {"this_property": ["r²SCAN+rVV10 single point with band energies, 4 runs (60 atoms, 72 k-points, spin-polarised): from 92 s (bands at 53 k-points) to 3.5 min (bands at 320 k-points) on 16 vCPUs (AMD EPYC), summing to 9.7 min.", "BoltzTraP2, band interpolation and Boltzmann transport (60 atoms, 15 bands, 73 irreducible k-points): 5 s on 4 vCPUs (AMD EPYC).", "Together these used 2.6 vCPU-hours."]}}